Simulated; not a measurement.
{"formula": "Y2Ru2Sn2C", "space_group": "C2/m", "property": "plasma frequency and Fermi velocity", "method": {"name": "r²SCAN", "program": "The DFT code and BoltzTraP2 26.3.1", "known_error": "In our tests on 28 metals, its plasma frequencies missed the measured ones by 13% in the median and were mostly too high, most of all in the magnets Fe and FeSn, at 1.7 and 2.6 times the measured."}, "notes": ["BoltzTraP2 interpolated the bands from 1130 irreducible k-points. The sums over the Fermi surface are at 300 K, without spin–orbit coupling. The plasma frequency is Drude's, unscreened. All electrons are taken to have one mean free path λ, which isn't calculated. Correlations that make electrons heavier are left out."], "values": {"plasma_frequency_eV": 3.32, "rms_fermi_velocity_1e5_m_per_s": 4.04, "resistivity_times_mean_free_path_1e-16_ohm_m2": 19.4, "lowest_plasma_frequency_eV": 2.35, "highest_plasma_frequency_eV": 4.19, "resistivity_times_mean_free_path_along_best_axis_1e-16_ohm_m2": 13.0, "resistivity_times_mean_free_path_along_worst_axis_1e-16_ohm_m2": 33.8}, "structure": {"cell": {"a": 11.413, "b": 4.203, "c": 7.266, "beta": 126.53}, "sites": [["Y", "4i", 0.4523, 0, 0.7305], ["Ru", "4i", 0.1858, 0, 0.0756], ["Sn", "4i", 0.1607, 0, 0.6871], ["C", "2a", 0, 0, 0]], "relaxed_in": "r²SCAN", "starting_structure": "a calculated one from the Alexandria database"}, "ground_state": {"method": "r²SCAN", "program": "dft", "energy_above_hull_meV_per_atom": 0, "magnetic_order": "none"}, "notes_on_the_results": {"notes": ["The plasma frequency is 4.19 eV along b, 3.17 normal to the bc plane and 2.35 along c, with a root mean square of 3.32. On their own k-mesh, these sums have 0.52 states per eV and atom at the Fermi level.", "The resistivity times λ is 13.0 × 10⁻¹⁶ Ω m² along b, 20.5 normal to the bc plane and 33.8 along c, with a harmonic mean of 19.4."]}, "run_times": {"this_property": ["r²SCAN single point with band energies, 5 runs (7 atoms, 360 k-points): from 10 s (bands at 148 k-points) to 17 s (bands at 1,130 k-points) on 16 vCPUs (AMD EPYC), summing to 67 s.", "BoltzTraP2, band interpolation and Boltzmann transport, 3 runs (7 atoms, 4 bands): from 3 s (148 irreducible k-points) to 5 s (1,130 irreducible k-points) on 4 vCPUs (Intel Xeon), summing to 12 s.", "Together these used 19 vCPU-minutes."]}}